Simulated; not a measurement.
{"series": "A molecule breaks one of its bonds on a bare surface (the surface: bare Ni(100))", "what_changes": "the etchant", "about": "These values are gathered from the members' own records, and the series may have further members that aren't given here. A pair of members is compared in the methods that have both. The methods disagree on it if two put it in opposite orders, each by more than any stated margin, and it's otherwise too close to tell if one is within that margin. Signs are counted likewise. A percentage is null where the mean size is within the margin. Agreement between methods doesn't show that they're right.", "quantities": [{"quantity": "the barrier from the lowest earlier minimum on the surface to the saddle, in eV", "methods_and_checks": ["Plane-wave PAW DFT on slabs in the DFT code, with no zero-point terms. A learned potential proposed the structures, r²SCAN+rVV10 converged them, and any other method is a single point on those. This sort of step hasn't been checked against measurements. Where 17 saddles from the same search were set against experiments, mostly for small molecules on silicon and metals, r²SCAN+rVV10's energy from the gas was off by 0.38 eV on average (70% of their mean size), and too low in 16. In a related check of 14 measured bonds of H, O, Cl and I atoms to metals, r²SCAN+rVV10 overbound by a mean 12% (28% in the four with a halogen), where RPBE erred by 5%. The methods' agreement is therefore also counted without them."], "members": [{"member": "CCl₄", "note": "A path with no barrier was found."}, {"member": "CF₄", "r²SCAN+rVV10": 1.39, "rev-vdW-DF2": 1.47, "RPBE": 1.64}, {"member": "CH₃Cl", "r²SCAN+rVV10": 0.43, "rev-vdW-DF2": 0.39, "RPBE": 0.39}, {"member": "CH₃F", "note": "Its own record lists a doubt. ", "r²SCAN+rVV10": 0.88, "rev-vdW-DF2": 1.03, "RPBE": 1.11}, {"member": "ClF₃", "note": "A path with no barrier was found."}, {"member": "Cl₂", "note": "A path with no barrier was found."}, {"member": "HBr", "note": "A path with no barrier was found."}, {"member": "HCl", "note": "A path with no barrier was found."}, {"member": "HF", "r²SCAN+rVV10": 0.09, "rev-vdW-DF2": 0.21, "RPBE": 0.31}, {"member": "NF₃", "note": "A path with no barrier was found."}, {"member": "SF₆", "note": "Its own record lists a doubt. Its path leads to 2 F (each on 2 Ni) + SF₄ (on 2 Ni), in a form 2.56 eV above the lowest product found in r²SCAN+rVV10 (one with other fragments). The barrier to that one wasn't calculated.", "r²SCAN+rVV10": 0.28, "rev-vdW-DF2": 0.19, "RPBE": 0.43}, {"member": "XeF₂", "note": "A path with no barrier was found."}], "agreement": {"margin": 0.03, "rev-vdW-DF2 against r²SCAN+rVV10": {"on_each_member's_sign": {"agree": 5, "disagree": 0}, "on_each_pair's_order": {"agree": 9, "disagree": 0, "too_close_to_tell": 1}, "mean_difference": 0.044, "mean_absolute_difference_as_percent_of_the_mean_size": 15.6, "mean_absolute_difference_in_changes_between_members_as_percent_of_their_mean_size": 20.0}, "RPBE against r²SCAN+rVV10": {"on_each_member's_sign": {"agree": 5, "disagree": 0}, "on_each_pair's_order": {"agree": 9, "disagree": 1}, "mean_difference": 0.162, "mean_absolute_difference_as_percent_of_the_mean_size": 29.0, "mean_absolute_difference_in_changes_between_members_as_percent_of_their_mean_size": 20.6}}}, {"quantity": "the largest rise on the whole way from the reactants to the products, any desorption included, in eV", "methods_and_checks": ["Plane-wave PAW DFT on slabs in the DFT code, with no zero-point terms. A learned potential proposed the structures, r²SCAN+rVV10 converged them, and any other method is a single point on those. This sort of step hasn't been checked against measurements. Where 17 saddles from the same search were set against experiments, mostly for small molecules on silicon and metals, r²SCAN+rVV10's energy from the gas was off by 0.38 eV on average (70% of their mean size), and too low in 16. In a related check of 14 measured bonds of H, O, Cl and I atoms to metals, r²SCAN+rVV10 overbound by a mean 12% (28% in the four with a halogen), where RPBE erred by 5%. The methods' agreement is therefore also counted without them."], "members": [{"member": "CCl₄", "note": "No saddle was found. Its own record lists a doubt.", "r²SCAN+rVV10": 0.0}, {"member": "CF₄", "r²SCAN+rVV10": 1.39, "rev-vdW-DF2": 1.47, "RPBE": 1.8}, {"member": "CH₃Cl", "r²SCAN+rVV10": 0.43, "rev-vdW-DF2": 0.39, "RPBE": 0.57}, {"member": "CH₃F", "note": "Its own record lists a doubt. ", "r²SCAN+rVV10": 0.88, "rev-vdW-DF2": 1.03, "RPBE": 1.36}, {"member": "ClF₃", "note": "No saddle was found. Its own record lists a doubt.", "r²SCAN+rVV10": 0.0}, {"member": "Cl₂", "note": "No saddle was found.", "r²SCAN+rVV10": 0.0}, {"member": "HBr", "note": "No saddle was found.", "r²SCAN+rVV10": 0.0}, {"member": "HCl", "note": "No saddle was found.", "r²SCAN+rVV10": 0.0}, {"member": "HF", "r²SCAN+rVV10": 0.09, "rev-vdW-DF2": 0.21, "RPBE": 0.54}, {"member": "NF₃", "note": "No saddle was found. Its own record lists a doubt.", "r²SCAN+rVV10": 0.0}, {"member": "SF₆", "note": "Its own record lists a doubt. Its path leads to 2 F (each on 2 Ni) + SF₄ (on 2 Ni), in a form 2.56 eV above the lowest product found in r²SCAN+rVV10 (one with other fragments). The barrier to that one wasn't calculated.", "r²SCAN+rVV10": 0.28, "rev-vdW-DF2": 0.19, "RPBE": 0.61}, {"member": "XeF₂", "note": "No saddle was found.", "r²SCAN+rVV10": 0.0}], "agreement": {"margin": 0.03, "rev-vdW-DF2 against r²SCAN+rVV10": {"on_each_member's_sign": {"agree": 5, "disagree": 0}, "on_each_pair's_order": {"agree": 9, "disagree": 0, "too_close_to_tell": 1}, "mean_difference": 0.044, "mean_absolute_difference_as_percent_of_the_mean_size": 15.6, "mean_absolute_difference_in_changes_between_members_as_percent_of_their_mean_size": 20.0}, "RPBE against r²SCAN+rVV10": {"on_each_member's_sign": {"agree": 5, "disagree": 0}, "on_each_pair's_order": {"agree": 8, "disagree": 1, "too_close_to_tell": 1}, "mean_difference": 0.362, "mean_absolute_difference_as_percent_of_the_mean_size": 59.0, "mean_absolute_difference_in_changes_between_members_as_percent_of_their_mean_size": 25.0}}}, {"quantity": "the saddle's energy from the gas, in eV", "methods_and_checks": ["Plane-wave PAW DFT on slabs in the DFT code, with no zero-point terms. A learned potential proposed the structures, r²SCAN+rVV10 converged them, and any other method is a single point on those. This sort of step hasn't been checked against measurements. Where 17 saddles from the same search were set against experiments, mostly for small molecules on silicon and metals, r²SCAN+rVV10's energy from the gas was off by 0.38 eV on average (70% of their mean size), and too low in 16. In a related check of 14 measured bonds of H, O, Cl and I atoms to metals, r²SCAN+rVV10 overbound by a mean 12% (28% in the four with a halogen), where RPBE erred by 5%. The methods' agreement is therefore also counted without them."], "members": [{"member": "CCl₄", "note": "A path with no barrier was found."}, {"member": "CF₄", "r²SCAN+rVV10": 1.16, "rev-vdW-DF2": 1.34, "RPBE": 1.8}, {"member": "CH₃Cl", "r²SCAN+rVV10": -0.4, "rev-vdW-DF2": -0.16, "RPBE": 0.57}, {"member": "CH₃F", "note": "Its own record lists a doubt. ", "r²SCAN+rVV10": 0.47, "rev-vdW-DF2": 0.83, "RPBE": 1.36}, {"member": "ClF₃", "note": "A path with no barrier was found."}, {"member": "Cl₂", "note": "A path with no barrier was found."}, {"member": "HBr", "note": "A path with no barrier was found."}, {"member": "HCl", "note": "A path with no barrier was found."}, {"member": "HF", "r²SCAN+rVV10": -0.24, "rev-vdW-DF2": 0.14, "RPBE": 0.54}, {"member": "NF₃", "note": "A path with no barrier was found."}, {"member": "SF₆", "note": "Its own record lists a doubt. Its path leads to 2 F (each on 2 Ni) + SF₄ (on 2 Ni), in a form 2.56 eV above the lowest product found in r²SCAN+rVV10 (one with other fragments). The barrier to that one wasn't calculated.", "r²SCAN+rVV10": 0.0, "rev-vdW-DF2": 0.01, "RPBE": 0.61}, {"member": "XeF₂", "note": "A path with no barrier was found."}], "agreement": {"margin": 0.03, "rev-vdW-DF2 against r²SCAN+rVV10": {"on_each_member's_sign": {"agree": 3, "disagree": 1, "too_close_to_tell": 1}, "on_each_pair's_order": {"agree": 9, "disagree": 1}, "mean_difference": 0.234, "mean_absolute_difference_as_percent_of_the_mean_size": 51.5, "mean_absolute_difference_in_changes_between_members_as_percent_of_their_mean_size": 24.0}, "RPBE against r²SCAN+rVV10": {"on_each_member's_sign": {"agree": 2, "disagree": 2, "too_close_to_tell": 1}, "on_each_pair's_order": {"agree": 9, "disagree": 0, "too_close_to_tell": 1}, "mean_difference": 0.778, "mean_absolute_difference_as_percent_of_the_mean_size": 171.4, "mean_absolute_difference_in_changes_between_members_as_percent_of_their_mean_size": 25.3}}}, {"quantity": "the reaction energy, in eV", "methods_and_checks": ["Plane-wave PAW DFT on slabs in the DFT code, with no zero-point terms. A learned potential proposed the structures, r²SCAN+rVV10 converged them, and any other method is a single point on those. This sort of step hasn't been checked against measurements. Where 17 saddles from the same search were set against experiments, mostly for small molecules on silicon and metals, r²SCAN+rVV10's energy from the gas was off by 0.38 eV on average (70% of their mean size), and too low in 16. In a related check of 14 measured bonds of H, O, Cl and I atoms to metals, r²SCAN+rVV10 overbound by a mean 12% (28% in the four with a halogen), where RPBE erred by 5%. The methods' agreement is therefore also counted without them. A member's note names its product. In a plain one just one of the gas's bonds has parted, no halogen has taken the site of one of the surface's anions, and no two of those have bonded. A product that has reacted further can lie far lower, and so doesn't compare with plain ones."], "members": [{"member": "CCl₄", "note": "Its own record lists a doubt. Its path ends as CCl (on 4 Ni) + 3 Cl (each on 4 Ni). That has reacted further, for -9.01 eV in r²SCAN+rVV10, and the value is to the lowest product found that hasn't. The lowest product found with no other bond of the gas parted is CCl₃ (on 3 Ni) + Cl (on 4 Ni).", "r²SCAN+rVV10": -4.35, "rev-vdW-DF2": -3.49, "RPBE": -1.97}, {"member": "CF₄", "note": "Its path ends as CF₃ (on 3 Ni) + F (on 2 Ni).", "r²SCAN+rVV10": -1.33, "rev-vdW-DF2": -0.57, "RPBE": 0.29}, {"member": "CH₃Cl", "note": "Its path ends as CH₃ (on 2 Ni) + Cl (on 4 Ni).", "r²SCAN+rVV10": -2.77, "rev-vdW-DF2": -2.17, "RPBE": -1.18}, {"member": "CH₃F", "note": "Its own record lists a doubt. Its path ends as CH₃ (on 2 Ni) + F (on 2 Ni).", "r²SCAN+rVV10": -1.91, "rev-vdW-DF2": -1.24, "RPBE": -0.5}, {"member": "ClF₃", "note": "Its own record lists a doubt. The value isn't for a plain product, since three of the gas's bonds have parted. A separate search gave no usable product with just one of the gas's bonds parted. Its path ends as Cl (on 4 Ni) + 3 F (each on 2 Ni).", "r²SCAN+rVV10": -11.6, "rev-vdW-DF2": -9.52, "RPBE": -8.41}, {"member": "Cl₂", "note": "Its path ends as 2 Cl (each on 4 Ni). It's to the lowest product found, which is at another bond or site than the path. The path's own is -5.91 eV in r²SCAN+rVV10. The lowest product found is another form of 2 Cl (each on 4 Ni).", "r²SCAN+rVV10": -5.98, "rev-vdW-DF2": -5.01, "RPBE": -4.03}, {"member": "HBr", "note": "Its path ends as Br (on 4 Ni) + H (on 4 Ni).", "r²SCAN+rVV10": -2.94, "rev-vdW-DF2": -2.48, "RPBE": -1.78}, {"member": "HCl", "note": "Its path ends as Cl (on 4 Ni) + H (on 2 Ni). It's to the lowest product found, which is at another bond or site than the path. The path's own is -2.57 eV in r²SCAN+rVV10. The lowest product found is Cl (on 4 Ni) + H (on 4 Ni).", "r²SCAN+rVV10": -2.63, "rev-vdW-DF2": -2.14, "RPBE": -1.46}, {"member": "HF", "note": "Its path ends as F (on 2 Ni) + H (on 2 Ni). It's to the lowest product found, which is at another bond or site than the path. The path's own is -1.40 eV in r²SCAN+rVV10. The lowest product found is F (on 2 Ni) + H (on 4 Ni).", "r²SCAN+rVV10": -1.46, "rev-vdW-DF2": -0.92, "RPBE": -0.49}, {"member": "NF₃", "note": "Its own record lists a doubt. Its path ends as 2 F (each on 2 Ni) + NF (on 4 Ni). That has reacted further, for -7.24 eV in r²SCAN+rVV10, and the value is to the lowest product found that hasn't. The lowest product found with no other bond of the gas parted is F (on 2 Ni) + NF₂ (on 2 Ni). At another site the product's fragments didn't hold, but parted further as DFT relaxed them, for a reaction energy of -7.49 eV in r²SCAN+rVV10.", "r²SCAN+rVV10": -4.18, "rev-vdW-DF2": -3.34, "RPBE": -2.5}, {"member": "SF₆", "note": "Its own record lists a doubt. The value isn't for a plain product, since four of the gas's bonds have parted or stretched by over a fifth. A separate search gave no usable product with just one of the gas's bonds parted. Its path ends as 2 F (each on 2 Ni) + SF₄ (on 2 Ni), where S65–F70 is stretched by over a fifth, where the SF₄ is held only through its F, with no bond from its S to the surface. It's to the lowest product found, which has other fragments than the path's end. The path's own is -3.36 eV in r²SCAN+rVV10. The lowest product found with the following fragments is 3 F (each on 2 Ni) + SF₃ (on 4 Ni). DFT also met a lower product, in which more of the gas's bonds have parted, for a reaction energy of -7.19 eV in r²SCAN+rVV10.", "r²SCAN+rVV10": -5.93, "rev-vdW-DF2": -4.6, "RPBE": -3.4}, {"member": "XeF₂", "note": "Its path ends as F (on 2 Ni) + XeF (on 2 Ni).", "r²SCAN+rVV10": -3.08, "rev-vdW-DF2": -2.39, "RPBE": -1.73}], "agreement": {"margin": 0.03, "rev-vdW-DF2 against r²SCAN+rVV10": {"on_each_member's_sign": {"agree": 12, "disagree": 0}, "on_each_pair's_order": {"agree": 64, "disagree": 1, "too_close_to_tell": 1}, "mean_difference": 0.857, "mean_absolute_difference_as_percent_of_the_mean_size": 21.4, "mean_absolute_difference_in_changes_between_members_as_percent_of_their_mean_size": 15.5}, "RPBE against r²SCAN+rVV10": {"on_each_member's_sign": {"agree": 11, "disagree": 1}, "on_each_pair's_order": {"agree": 62, "disagree": 3, "too_close_to_tell": 1}, "mean_difference": 1.75, "mean_absolute_difference_as_percent_of_the_mean_size": 43.6, "mean_absolute_difference_in_changes_between_members_as_percent_of_their_mean_size": 25.2}}}, {"quantity": "the adsorption energy, in eV", "methods_and_checks": ["Plane-wave PAW DFT on slabs in the DFT code, with no zero-point terms. A learned potential proposed the structures, r²SCAN+rVV10 converged them, and any other method is a single point on those. This sort of step hasn't been checked against measurements. Where 17 saddles from the same search were set against experiments, mostly for small molecules on silicon and metals, r²SCAN+rVV10's energy from the gas was off by 0.38 eV on average (70% of their mean size), and too low in 16. In a related check of 14 measured bonds of H, O, Cl and I atoms to metals, r²SCAN+rVV10 overbound by a mean 12% (28% in the four with a halogen), where RPBE erred by 5%. The methods' agreement is therefore also counted without them."], "members": [{"member": "CF₄", "r²SCAN+rVV10": -0.22, "rev-vdW-DF2": -0.13, "RPBE": 0.16}, {"member": "CH₃Cl", "r²SCAN+rVV10": -0.82, "rev-vdW-DF2": -0.54, "RPBE": 0.18}, {"member": "CH₃F", "note": "Its own record lists a doubt. ", "r²SCAN+rVV10": -0.41, "rev-vdW-DF2": -0.19, "RPBE": 0.25}, {"member": "HF", "r²SCAN+rVV10": -0.33, "rev-vdW-DF2": -0.07, "RPBE": 0.23}, {"member": "NF₃", "note": "Its own record lists a doubt.", "r²SCAN+rVV10": -0.65, "rev-vdW-DF2": -0.47, "RPBE": 0.18}, {"member": "SF₆", "note": "Its own record lists a doubt.", "r²SCAN+rVV10": -0.27, "rev-vdW-DF2": -0.18, "RPBE": 0.18}], "agreement": {"margin": 0.03, "rev-vdW-DF2 against r²SCAN+rVV10": {"on_each_member's_sign": {"agree": 6, "disagree": 0}, "on_each_pair's_order": {"agree": 12, "disagree": 2, "too_close_to_tell": 1}, "mean_difference": 0.187, "mean_absolute_difference_as_percent_of_the_mean_size": 41.5, "mean_absolute_difference_in_changes_between_members_as_percent_of_their_mean_size": 35.5}, "RPBE against r²SCAN+rVV10": {"on_each_member's_sign": {"agree": 0, "disagree": 6}, "on_each_pair's_order": {"agree": 4, "disagree": 4, "too_close_to_tell": 7}, "mean_difference": 0.647, "mean_absolute_difference_as_percent_of_the_mean_size": 143.7, "mean_absolute_difference_in_changes_between_members_as_percent_of_their_mean_size": 102.8}}}]}